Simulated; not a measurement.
{"series": "On surfaces of ZrF₄, SiCl₄ hands one Cl to a metal atom, and leaves with one of the surface's halogen atoms", "what_changes": "the face or the site", "about": "These values are gathered from the members' own records, and the series may have further members that aren't given here. A pair of members is compared in the methods that have both. The methods disagree on it if two put it in opposite orders, each by more than any stated margin, and it's otherwise too close to tell if one is within that margin. Signs are counted likewise. A percentage is null where the mean size is within the margin. Agreement between methods doesn't show that they're right.", "quantities": [{"quantity": "the barrier from the lowest earlier minimum on the surface to the saddle, in eV", "methods_and_checks": ["A model of a step in thermal atomic layer etching. Materials and reagents are varied systematically, so this pair needn't be a known or workable etch. A star marks what is bound to the surface. Each gas is the one written molecule, though some would condense or form dimers, as those of Al and Ga do strongly. Plane-wave PAW DFT on slabs in the DFT code, with no zero-point terms. A learned potential proposed the structures, r²SCAN+rVV10 converged them, and any other method is a single point on those. This sort missed our check against the temperatures at which chlorosilanes begin to exchange Cl for F on fluoride powders, which tests only an order. Over 14 cases, the path's highest point over the free reagent in r²SCAN+rVV10 put 16 of 22 like pairs (73%) in the measured order, where the mark was 75% and chance gives 50%. No other reagent or sort of surface was tested. Si(CH₃)₄, which doesn't react, lay above SiCl₄ on 5 of the 5 fluorides that have both values, where the mark was 5 of 6. No single step's measured barrier was found. RPBE has no dispersion term, so can put a state that dispersion binds, as it does a large adsorbed molecule, far too high. The methods' agreement is therefore also counted without it. A search with twice the effort and another seed led DFT to a highest saddle or a product over 0.1 eV lower in 8 of 28 repeated cases (by up to 1.19 eV), and to another sort of outcome in 3. On bare oxides alone, it found a lower one in 4 of 7. "], "members": [{"member": "β-ZrF₄(-111)", "note": "F* + SiCl₄ → Cl* + SiFCl₃. Si goes to a terminal F of the same Zr atom.", "r²SCAN+rVV10": 0.97, "HSE06-D3(BJ)": 1.03, "rev-vdW-DF2": 0.98, "RPBE": 0.93, "ωB97M-V": 1.03}, {"member": "β-ZrF₄(100)", "note": "F* + SiCl₄ → Cl* + SiFCl₃. Si goes to a terminal F that isn't bonded to that Zr atom. Its own record lists a doubt.", "r²SCAN+rVV10": 0.84, "HSE06-D3(BJ)": 0.88, "rev-vdW-DF2": 0.9, "RPBE": 1.17, "ωB97M-V": 0.86}, {"member": "β-ZrF₄(100) with one added ZrF₄ unit", "note": "F* + SiCl₄ → Cl* + SiFCl₃. Si goes to a terminal F of the same Zr atom. Its starting surface lies 0.1 eV above its lowest form. Its own record lists a doubt. It counts from the gas bound at another site.", "r²SCAN+rVV10": 0.76, "HSE06-D3(BJ)": 0.76, "rev-vdW-DF2": 0.7, "RPBE": 0.31, "ωB97M-V": 0.84}], "agreement": {"margin": 0.03, "all methods but RPBE": {"on_each_member's_sign": {"agree": 3, "disagree": 0}, "on_each_pair's_order": {"agree": 2, "disagree": 0, "too_close_to_tell": 1}}, "all methods": {"on_each_member's_sign": {"agree": 3, "disagree": 0}, "on_each_pair's_order": {"agree": 1, "disagree": 1, "too_close_to_tell": 1}}, "HSE06-D3(BJ) against r²SCAN+rVV10": {"on_each_member's_sign": {"agree": 3, "disagree": 0}, "on_each_pair's_order": {"agree": 3, "disagree": 0}, "mean_difference": 0.0333, "mean_absolute_difference_as_percent_of_the_mean_size": 3.9, "mean_absolute_difference_in_changes_between_members_as_percent_of_their_mean_size": 28.6}, "rev-vdW-DF2 against r²SCAN+rVV10": {"on_each_member's_sign": {"agree": 3, "disagree": 0}, "on_each_pair's_order": {"agree": 3, "disagree": 0}, "mean_difference": 0.00333, "mean_absolute_difference_as_percent_of_the_mean_size": 5.1, "mean_absolute_difference_in_changes_between_members_as_percent_of_their_mean_size": 57.1}, "ωB97M-V against r²SCAN+rVV10": {"on_each_member's_sign": {"agree": 3, "disagree": 0}, "on_each_pair's_order": {"agree": 2, "disagree": 0, "too_close_to_tell": 1}, "mean_difference": 0.0533, "mean_absolute_difference_as_percent_of_the_mean_size": 6.2, "mean_absolute_difference_in_changes_between_members_as_percent_of_their_mean_size": 28.6}, "RPBE against r²SCAN+rVV10": {"on_each_member's_sign": {"agree": 3, "disagree": 0}, "on_each_pair's_order": {"agree": 2, "disagree": 1}, "mean_difference": -0.0533, "mean_absolute_difference_as_percent_of_the_mean_size": 31.9, "mean_absolute_difference_in_changes_between_members_as_percent_of_their_mean_size": 371.4}}}, {"quantity": "the largest rise on the whole way from the reactants to the products, any desorption included, in eV", "methods_and_checks": ["A model of a step in thermal atomic layer etching. Materials and reagents are varied systematically, so this pair needn't be a known or workable etch. A star marks what is bound to the surface. Each gas is the one written molecule, though some would condense or form dimers, as those of Al and Ga do strongly. Plane-wave PAW DFT on slabs in the DFT code, with no zero-point terms. A learned potential proposed the structures, r²SCAN+rVV10 converged them, and any other method is a single point on those. This sort missed our check against the temperatures at which chlorosilanes begin to exchange Cl for F on fluoride powders, which tests only an order. Over 14 cases, the path's highest point over the free reagent in r²SCAN+rVV10 put 16 of 22 like pairs (73%) in the measured order, where the mark was 75% and chance gives 50%. No other reagent or sort of surface was tested. Si(CH₃)₄, which doesn't react, lay above SiCl₄ on 5 of the 5 fluorides that have both values, where the mark was 5 of 6. No single step's measured barrier was found. RPBE has no dispersion term, so can put a state that dispersion binds, as it does a large adsorbed molecule, far too high. The methods' agreement is therefore also counted without it. A search with twice the effort and another seed led DFT to a highest saddle or a product over 0.1 eV lower in 8 of 28 repeated cases (by up to 1.19 eV), and to another sort of outcome in 3. On bare oxides alone, it found a lower one in 4 of 7. "], "members": [{"member": "β-ZrF₄(-111)", "note": "F* + SiCl₄ → Cl* + SiFCl₃. Si goes to a terminal F of the same Zr atom.", "r²SCAN+rVV10": 0.97, "HSE06-D3(BJ)": 1.03, "rev-vdW-DF2": 0.98, "RPBE": 1.38, "ωB97M-V": 1.03}, {"member": "β-ZrF₄(100)", "note": "F* + SiCl₄ → Cl* + SiFCl₃. Si goes to a terminal F that isn't bonded to that Zr atom. Its own record lists a doubt.", "r²SCAN+rVV10": 0.84, "HSE06-D3(BJ)": 0.88, "rev-vdW-DF2": 0.9, "RPBE": 1.84, "ωB97M-V": 0.86}, {"member": "β-ZrF₄(100) with one added ZrF₄ unit", "note": "F* + SiCl₄ → Cl* + SiFCl₃. Si goes to a terminal F of the same Zr atom. Its starting surface lies 0.1 eV above its lowest form. Its own record lists a doubt. It counts from the gas bound at another site.", "r²SCAN+rVV10": 0.76, "HSE06-D3(BJ)": 0.76, "rev-vdW-DF2": 0.7, "RPBE": 1.04, "ωB97M-V": 0.84}], "agreement": {"margin": 0.03, "all methods but RPBE": {"on_each_member's_sign": {"agree": 3, "disagree": 0}, "on_each_pair's_order": {"agree": 2, "disagree": 0, "too_close_to_tell": 1}}, "all methods": {"on_each_member's_sign": {"agree": 3, "disagree": 0}, "on_each_pair's_order": {"agree": 1, "disagree": 1, "too_close_to_tell": 1}}, "HSE06-D3(BJ) against r²SCAN+rVV10": {"on_each_member's_sign": {"agree": 3, "disagree": 0}, "on_each_pair's_order": {"agree": 3, "disagree": 0}, "mean_difference": 0.0333, "mean_absolute_difference_as_percent_of_the_mean_size": 3.9, "mean_absolute_difference_in_changes_between_members_as_percent_of_their_mean_size": 28.6}, "rev-vdW-DF2 against r²SCAN+rVV10": {"on_each_member's_sign": {"agree": 3, "disagree": 0}, "on_each_pair's_order": {"agree": 3, "disagree": 0}, "mean_difference": 0.00333, "mean_absolute_difference_as_percent_of_the_mean_size": 5.1, "mean_absolute_difference_in_changes_between_members_as_percent_of_their_mean_size": 57.1}, "ωB97M-V against r²SCAN+rVV10": {"on_each_member's_sign": {"agree": 3, "disagree": 0}, "on_each_pair's_order": {"agree": 2, "disagree": 0, "too_close_to_tell": 1}, "mean_difference": 0.0533, "mean_absolute_difference_as_percent_of_the_mean_size": 6.2, "mean_absolute_difference_in_changes_between_members_as_percent_of_their_mean_size": 28.6}, "RPBE against r²SCAN+rVV10": {"on_each_member's_sign": {"agree": 3, "disagree": 0}, "on_each_pair's_order": {"agree": 2, "disagree": 1}, "mean_difference": 0.563, "mean_absolute_difference_as_percent_of_the_mean_size": 65.8, "mean_absolute_difference_in_changes_between_members_as_percent_of_their_mean_size": 342.9}}}, {"quantity": "the saddle's energy from the gas, in eV", "methods_and_checks": ["A model of a step in thermal atomic layer etching. Materials and reagents are varied systematically, so this pair needn't be a known or workable etch. A star marks what is bound to the surface. Each gas is the one written molecule, though some would condense or form dimers, as those of Al and Ga do strongly. Plane-wave PAW DFT on slabs in the DFT code, with no zero-point terms. A learned potential proposed the structures, r²SCAN+rVV10 converged them, and any other method is a single point on those. This sort missed our check against the temperatures at which chlorosilanes begin to exchange Cl for F on fluoride powders, which tests only an order. Over 14 cases, the path's highest point over the free reagent in r²SCAN+rVV10 put 16 of 22 like pairs (73%) in the measured order, where the mark was 75% and chance gives 50%. No other reagent or sort of surface was tested. Si(CH₃)₄, which doesn't react, lay above SiCl₄ on 5 of the 5 fluorides that have both values, where the mark was 5 of 6. No single step's measured barrier was found. RPBE has no dispersion term, so can put a state that dispersion binds, as it does a large adsorbed molecule, far too high. The methods' agreement is therefore also counted without it. A search with twice the effort and another seed led DFT to a highest saddle or a product over 0.1 eV lower in 8 of 28 repeated cases (by up to 1.19 eV), and to another sort of outcome in 3. On bare oxides alone, it found a lower one in 4 of 7. "], "members": [{"member": "β-ZrF₄(-111)", "note": "F* + SiCl₄ → Cl* + SiFCl₃. Si goes to a terminal F of the same Zr atom.", "r²SCAN+rVV10": 0.42, "HSE06-D3(BJ)": 0.45, "rev-vdW-DF2": 0.58, "RPBE": 1.38, "ωB97M-V": 0.47}, {"member": "β-ZrF₄(100)", "note": "F* + SiCl₄ → Cl* + SiFCl₃. Si goes to a terminal F that isn't bonded to that Zr atom. Its own record lists a doubt.", "r²SCAN+rVV10": 0.28, "HSE06-D3(BJ)": 0.33, "rev-vdW-DF2": 0.55, "RPBE": 1.84, "ωB97M-V": 0.29}, {"member": "β-ZrF₄(100) with one added ZrF₄ unit", "note": "F* + SiCl₄ → Cl* + SiFCl₃. Si goes to a terminal F of the same Zr atom. Its starting surface lies 0.1 eV above its lowest form. Its own record lists a doubt.", "r²SCAN+rVV10": 0.17, "HSE06-D3(BJ)": 0.2, "rev-vdW-DF2": 0.32, "RPBE": 1.04, "ωB97M-V": 0.21}], "agreement": {"margin": 0.03, "all methods but RPBE": {"on_each_member's_sign": {"agree": 3, "disagree": 0}, "on_each_pair's_order": {"agree": 2, "disagree": 0, "too_close_to_tell": 1}}, "all methods": {"on_each_member's_sign": {"agree": 3, "disagree": 0}, "on_each_pair's_order": {"agree": 2, "disagree": 1}}, "HSE06-D3(BJ) against r²SCAN+rVV10": {"on_each_member's_sign": {"agree": 3, "disagree": 0}, "on_each_pair's_order": {"agree": 3, "disagree": 0}, "mean_difference": 0.0367, "mean_absolute_difference_as_percent_of_the_mean_size": 12.6, "mean_absolute_difference_in_changes_between_members_as_percent_of_their_mean_size": 8.0}, "rev-vdW-DF2 against r²SCAN+rVV10": {"on_each_member's_sign": {"agree": 3, "disagree": 0}, "on_each_pair's_order": {"agree": 2, "disagree": 0, "too_close_to_tell": 1}, "mean_difference": 0.193, "mean_absolute_difference_as_percent_of_the_mean_size": 66.7, "mean_absolute_difference_in_changes_between_members_as_percent_of_their_mean_size": 48.0}, "ωB97M-V against r²SCAN+rVV10": {"on_each_member's_sign": {"agree": 3, "disagree": 0}, "on_each_pair's_order": {"agree": 3, "disagree": 0}, "mean_difference": 0.0333, "mean_absolute_difference_as_percent_of_the_mean_size": 11.5, "mean_absolute_difference_in_changes_between_members_as_percent_of_their_mean_size": 16.0}, "RPBE against r²SCAN+rVV10": {"on_each_member's_sign": {"agree": 3, "disagree": 0}, "on_each_pair's_order": {"agree": 2, "disagree": 1}, "mean_difference": 1.13, "mean_absolute_difference_as_percent_of_the_mean_size": 389.7, "mean_absolute_difference_in_changes_between_members_as_percent_of_their_mean_size": 276.0}}}, {"quantity": "the adsorption energy, in eV", "methods_and_checks": ["A model of a step in thermal atomic layer etching. Materials and reagents are varied systematically, so this pair needn't be a known or workable etch. A star marks what is bound to the surface. Each gas is the one written molecule, though some would condense or form dimers, as those of Al and Ga do strongly. Plane-wave PAW DFT on slabs in the DFT code, with no zero-point terms. A learned potential proposed the structures, r²SCAN+rVV10 converged them, and any other method is a single point on those. This sort missed our check against the temperatures at which chlorosilanes begin to exchange Cl for F on fluoride powders, which tests only an order. Over 14 cases, the path's highest point over the free reagent in r²SCAN+rVV10 put 16 of 22 like pairs (73%) in the measured order, where the mark was 75% and chance gives 50%. No other reagent or sort of surface was tested. Si(CH₃)₄, which doesn't react, lay above SiCl₄ on 5 of the 5 fluorides that have both values, where the mark was 5 of 6. No single step's measured barrier was found. RPBE has no dispersion term, so can put a state that dispersion binds, as it does a large adsorbed molecule, far too high. The methods' agreement is therefore also counted without it. A search with twice the effort and another seed led DFT to a highest saddle or a product over 0.1 eV lower in 8 of 28 repeated cases (by up to 1.19 eV), and to another sort of outcome in 3. On bare oxides alone, it found a lower one in 4 of 7. "], "members": [{"member": "β-ZrF₄(-111)", "note": "F* + SiCl₄ → Cl* + SiFCl₃.", "r²SCAN+rVV10": -0.55, "HSE06-D3(BJ)": -0.59, "rev-vdW-DF2": -0.39, "RPBE": 0.45, "ωB97M-V": -0.56}, {"member": "β-ZrF₄(100)", "note": "F* + SiCl₄ → Cl* + SiFCl₃. Its own record lists a doubt.", "r²SCAN+rVV10": -0.56, "HSE06-D3(BJ)": -0.55, "rev-vdW-DF2": -0.35, "RPBE": 0.68, "ωB97M-V": -0.57}, {"member": "β-ZrF₄(100) with one added ZrF₄ unit", "note": "F* + SiCl₄ → Cl* + SiFCl₃. Its starting surface lies 0.1 eV above its lowest form. Its own record lists a doubt.", "r²SCAN+rVV10": -0.6, "HSE06-D3(BJ)": -0.56, "rev-vdW-DF2": -0.38, "RPBE": 0.72, "ωB97M-V": -0.62}], "agreement": {"margin": 0.03, "all methods but RPBE": {"on_each_member's_sign": {"agree": 3, "disagree": 0}, "on_each_pair's_order": {"agree": 0, "disagree": 0, "too_close_to_tell": 3}}, "all methods": {"on_each_member's_sign": {"agree": 0, "disagree": 3}, "on_each_pair's_order": {"agree": 0, "disagree": 2, "too_close_to_tell": 1}}, "HSE06-D3(BJ) against r²SCAN+rVV10": {"on_each_member's_sign": {"agree": 3, "disagree": 0}, "on_each_pair's_order": {"agree": 0, "disagree": 0, "too_close_to_tell": 3}, "mean_difference": 0.00333, "mean_absolute_difference_as_percent_of_the_mean_size": 5.3, "mean_absolute_difference_in_changes_between_members_as_percent_of_their_mean_size": 160.0}, "rev-vdW-DF2 against r²SCAN+rVV10": {"on_each_member's_sign": {"agree": 3, "disagree": 0}, "on_each_pair's_order": {"agree": 0, "disagree": 0, "too_close_to_tell": 3}, "mean_difference": 0.197, "mean_absolute_difference_as_percent_of_the_mean_size": 34.5, "mean_absolute_difference_in_changes_between_members_as_percent_of_their_mean_size": 120.0}, "ωB97M-V against r²SCAN+rVV10": {"on_each_member's_sign": {"agree": 3, "disagree": 0}, "on_each_pair's_order": {"agree": 2, "disagree": 0, "too_close_to_tell": 1}, "mean_difference": -0.0133, "mean_absolute_difference_as_percent_of_the_mean_size": 2.3, "mean_absolute_difference_in_changes_between_members_as_percent_of_their_mean_size": 20.0}, "RPBE against r²SCAN+rVV10": {"on_each_member's_sign": {"agree": 0, "disagree": 3}, "on_each_pair's_order": {"agree": 0, "disagree": 2, "too_close_to_tell": 1}, "mean_difference": 1.19, "mean_absolute_difference_as_percent_of_the_mean_size": 208.2, "mean_absolute_difference_in_changes_between_members_as_percent_of_their_mean_size": 640.0}}}, {"quantity": "the reaction energy, in eV", "methods_and_checks": ["A model of a step in thermal atomic layer etching. Materials and reagents are varied systematically, so this pair needn't be a known or workable etch. A star marks what is bound to the surface. Each gas is the one written molecule, though some would condense or form dimers, as those of Al and Ga do strongly. Plane-wave PAW DFT on slabs in the DFT code, with no zero-point terms. A learned potential proposed the structures, r²SCAN+rVV10 converged them, and any other method is a single point on those. This sort missed our check against the temperatures at which chlorosilanes begin to exchange Cl for F on fluoride powders, which tests only an order. Over 14 cases, the path's highest point over the free reagent in r²SCAN+rVV10 put 16 of 22 like pairs (73%) in the measured order, where the mark was 75% and chance gives 50%. No other reagent or sort of surface was tested. Si(CH₃)₄, which doesn't react, lay above SiCl₄ on 5 of the 5 fluorides that have both values, where the mark was 5 of 6. No single step's measured barrier was found. RPBE has no dispersion term, so can put a state that dispersion binds, as it does a large adsorbed molecule, far too high. The methods' agreement is therefore also counted without it. A search with twice the effort and another seed led DFT to a highest saddle or a product over 0.1 eV lower in 8 of 28 repeated cases (by up to 1.19 eV), and to another sort of outcome in 3. On bare oxides alone, it found a lower one in 4 of 7. "], "members": [{"member": "β-ZrF₄(-111)", "note": "F* + SiCl₄ → Cl* + SiFCl₃.", "r²SCAN+rVV10": -0.27, "HSE06-D3(BJ)": -0.24, "rev-vdW-DF2": -0.19, "RPBE": -0.11, "ωB97M-V": -0.23}, {"member": "β-ZrF₄(100)", "note": "F* + SiCl₄ → Cl* + SiFCl₃. The surface after is in the lowest form that was found with the ligand on that atom, and not the path's own. Its own record lists a doubt.", "r²SCAN+rVV10": -0.29, "rev-vdW-DF2": -0.21, "RPBE": -0.08, "HSE06-D3(BJ)": -0.26, "ωB97M-V": -0.25}, {"member": "β-ZrF₄(100) with one added ZrF₄ unit", "note": "F* + SiCl₄ → Cl* + SiFCl₃. The surfaces before and after are each in the lowest form that was found with the ligand on that atom, and not the path's own. Any moves count from a rebuilt surface, 0.06 eV below the prepared one in r²SCAN+rVV10, in which the Zr atom has 6 F as neighbours. r²SCAN+rVV10 chose those forms, and in rev-vdW-DF2, RPBE and HSE06-D3(BJ) the path's own starting surface is lower, and in rev-vdW-DF2, RPBE and HSE06-D3(BJ) the path's own product is lower. Its own record lists a doubt.", "r²SCAN+rVV10": -0.29, "rev-vdW-DF2": -0.2, "RPBE": -0.14, "HSE06-D3(BJ)": -0.25, "ωB97M-V": -0.24}], "agreement": {"margin": 0.03, "all methods but RPBE": {"on_each_member's_sign": {"agree": 3, "disagree": 0}, "on_each_pair's_order": {"agree": 0, "disagree": 0, "too_close_to_tell": 3}}, "all methods": {"on_each_member's_sign": {"agree": 3, "disagree": 0}, "on_each_pair's_order": {"agree": 0, "disagree": 0, "too_close_to_tell": 3}}, "HSE06-D3(BJ) against r²SCAN+rVV10": {"on_each_member's_sign": {"agree": 3, "disagree": 0}, "on_each_pair's_order": {"agree": 0, "disagree": 0, "too_close_to_tell": 3}, "mean_difference": 0.0333, "mean_absolute_difference_as_percent_of_the_mean_size": 11.8, "mean_absolute_difference_in_changes_between_members_as_percent_of_their_mean_size": null}, "rev-vdW-DF2 against r²SCAN+rVV10": {"on_each_member's_sign": {"agree": 3, "disagree": 0}, "on_each_pair's_order": {"agree": 0, "disagree": 0, "too_close_to_tell": 3}, "mean_difference": 0.0833, "mean_absolute_difference_as_percent_of_the_mean_size": 29.4, "mean_absolute_difference_in_changes_between_members_as_percent_of_their_mean_size": null}, "ωB97M-V against r²SCAN+rVV10": {"on_each_member's_sign": {"agree": 3, "disagree": 0}, "on_each_pair's_order": {"agree": 0, "disagree": 0, "too_close_to_tell": 3}, "mean_difference": 0.0433, "mean_absolute_difference_as_percent_of_the_mean_size": 15.3, "mean_absolute_difference_in_changes_between_members_as_percent_of_their_mean_size": null}, "RPBE against r²SCAN+rVV10": {"on_each_member's_sign": {"agree": 3, "disagree": 0}, "on_each_pair's_order": {"agree": 0, "disagree": 0, "too_close_to_tell": 3}, "mean_difference": 0.173, "mean_absolute_difference_as_percent_of_the_mean_size": 61.2, "mean_absolute_difference_in_changes_between_members_as_percent_of_their_mean_size": null}}}]}